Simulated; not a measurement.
{"series": "Cu in the voids of amorphous diborides", "what_changes": "the metal", "about": "These values are gathered from the members' own records, and the series may have further members that aren't given here. A pair of members is compared in the methods that have both. The methods disagree on it if two put it in opposite orders, each by more than any stated margin, and it's otherwise too close to tell if one is within that margin. Signs are counted likewise. A percentage is null where the mean size is within the margin. Agreement between methods doesn't show that they're right.", "quantities": [{"quantity": "the mean solution energy of an extra atom that was put into a void, against its element, in eV", "methods_and_checks": ["Plane-wave PAW DFT, on paths that a learned potential proposed, in cells of 100 to 120 atoms that learned potentials quenched. The other methods are single points on them, and PBEsol's and RPBE's are scaled to their own volumes. This missed its check. It rests on three loose measurements of Cu's activation energy, with a mark of 25% on average. The last probably includes the energy of solution, and our mean top over the element is 58% under it. We found no value that we could use for amorphous Ta–N, Ta–Si–N, Ti–Si–N, W–N or a carbide. In 32 scored cases in metallic glasses the same barrier was on average 53% off, and too low in all. So these single hops' barriers and rates shouldn't be taken for those of long-range diffusion. No solution energy was checked. Sites differ, so in nitrides and carbides a case's mean solution energy has a standard error of about 0.24 eV (34% of its typical size), and its mean barrier one of 0.23 eV (18%). In other hosts those are 0.16 eV (26%) and 0.18 eV (16%)."], "members": [{"member": "amorphous TiB₂", "note": "In 2 of 6 places it took a host atom's site. Its record has doubts on 4 of 6 places.", "r²SCAN": 0.0, "PBEsol": -0.21, "RPBE": 0.05}, {"member": "amorphous ZrB₂", "r²SCAN": 0.12, "PBEsol": -0.08, "RPBE": 0.17}, {"member": "amorphous TaB₂", "note": "In 1 of 6 places it took a host atom's site. Its record has doubts on 1 of 6 places.", "PBEsol": 0.37, "RPBE": 0.66}]}, {"quantity": "the mean barrier of the lowest single hop that was found from where it came to rest, in eV", "methods_and_checks": ["Plane-wave PAW DFT, on paths that a learned potential proposed, in cells of 100 to 120 atoms that learned potentials quenched. The other methods are single points on them, and PBEsol's and RPBE's are scaled to their own volumes. This missed its check. It rests on three loose measurements of Cu's activation energy, with a mark of 25% on average. The last probably includes the energy of solution, and our mean top over the element is 58% under it. We found no value that we could use for amorphous Ta–N, Ta–Si–N, Ti–Si–N, W–N or a carbide. In 32 scored cases in metallic glasses the same barrier was on average 53% off, and too low in all. So these single hops' barriers and rates shouldn't be taken for those of long-range diffusion. No solution energy was checked. Sites differ, so in nitrides and carbides a case's mean solution energy has a standard error of about 0.24 eV (34% of its typical size), and its mean barrier one of 0.23 eV (18%). In other hosts those are 0.16 eV (26%) and 0.18 eV (16%)."], "members": [{"member": "amorphous TiB₂", "note": "In 2 of 6 places it took a host atom's site. Its record has doubts on 4 of 6 places.", "r²SCAN": 1.81, "PBEsol": 1.92, "RPBE": 1.69}, {"member": "amorphous ZrB₂", "r²SCAN": 1.86, "PBEsol": 2.03, "RPBE": 1.79}, {"member": "amorphous TaB₂", "note": "In 1 of 6 places it took a host atom's site. Its record has doubts on 1 of 6 places.", "r²SCAN": 1.78, "PBEsol": 1.82, "RPBE": 1.68}], "agreement": {"margin": 0.05, "all methods": {"on_each_member's_sign": {"agree": 3, "disagree": 0}, "on_each_pair's_order": {"agree": 1, "disagree": 0, "too_close_to_tell": 2}}, "PBEsol against r²SCAN": {"on_each_member's_sign": {"agree": 3, "disagree": 0}, "on_each_pair's_order": {"agree": 1, "disagree": 0, "too_close_to_tell": 2}, "mean_difference": 0.107, "mean_absolute_difference_as_percent_of_the_mean_size": 5.9, "mean_absolute_difference_in_changes_between_members_as_percent_of_their_mean_size": 162.5}, "RPBE against r²SCAN": {"on_each_member's_sign": {"agree": 3, "disagree": 0}, "on_each_pair's_order": {"agree": 1, "disagree": 0, "too_close_to_tell": 2}, "mean_difference": -0.0967, "mean_absolute_difference_as_percent_of_the_mean_size": 5.3, "mean_absolute_difference_in_changes_between_members_as_percent_of_their_mean_size": 62.5}}}, {"quantity": "the mean energy at that hop's top, against the guest's element, in eV", "methods_and_checks": ["Plane-wave PAW DFT, on paths that a learned potential proposed, in cells of 100 to 120 atoms that learned potentials quenched. The other methods are single points on them, and PBEsol's and RPBE's are scaled to their own volumes. This missed its check. It rests on three loose measurements of Cu's activation energy, with a mark of 25% on average. The last probably includes the energy of solution, and our mean top over the element is 58% under it. We found no value that we could use for amorphous Ta–N, Ta–Si–N, Ti–Si–N, W–N or a carbide. In 32 scored cases in metallic glasses the same barrier was on average 53% off, and too low in all. So these single hops' barriers and rates shouldn't be taken for those of long-range diffusion. No solution energy was checked. Sites differ, so in nitrides and carbides a case's mean solution energy has a standard error of about 0.24 eV (34% of its typical size), and its mean barrier one of 0.23 eV (18%). In other hosts those are 0.16 eV (26%) and 0.18 eV (16%)."], "members": [{"member": "amorphous TiB₂", "note": "In 2 of 6 places it took a host atom's site. Its record has doubts on 4 of 6 places.", "r²SCAN": 1.8, "PBEsol": 1.71, "RPBE": 1.74}, {"member": "amorphous ZrB₂", "r²SCAN": 1.98, "PBEsol": 1.95, "RPBE": 1.96}, {"member": "amorphous TaB₂", "note": "In 1 of 6 places it took a host atom's site. Its record has doubts on 1 of 6 places.", "r²SCAN": 2.41, "PBEsol": 2.19, "RPBE": 2.33}], "agreement": {"margin": 0.05, "all methods": {"on_each_member's_sign": {"agree": 3, "disagree": 0}, "on_each_pair's_order": {"agree": 3, "disagree": 0}}, "PBEsol against r²SCAN": {"on_each_member's_sign": {"agree": 3, "disagree": 0}, "on_each_pair's_order": {"agree": 3, "disagree": 0}, "mean_difference": -0.113, "mean_absolute_difference_as_percent_of_the_mean_size": 5.5, "mean_absolute_difference_in_changes_between_members_as_percent_of_their_mean_size": 31.1}, "RPBE against r²SCAN": {"on_each_member's_sign": {"agree": 3, "disagree": 0}, "on_each_pair's_order": {"agree": 3, "disagree": 0}, "mean_difference": -0.0533, "mean_absolute_difference_as_percent_of_the_mean_size": 2.6, "mean_absolute_difference_in_changes_between_members_as_percent_of_their_mean_size": 9.8}}}]}